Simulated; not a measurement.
{"formula": "SrUI6", "space_group": "C2/c", "property": "magnetic ordering temperature, exchange couplings and magnons", "method": {"name": "r²SCAN+rVV10 fit to collinear orders' energies, with a classical Monte Carlo", "program": "The DFT code and UppASD 6.0.2", "known_error": "Our tests had too few crystals with such spins to give its error."}, "notes": ["These values belong to the calculated collinear order, which may well not be the real one, and another order would have others.", "The couplings are from the energies of collinear orders, with the relaxed crystal held. 11 runs were made, in cells of up to 32 atoms. The k-meshes have 16 to 32 points.", "The Curie–Weiss temperature is much rougher than an ordering temperature, and can have the wrong sign where couplings compete.", "With the same couplings, quantum spins S would have mean-field and Curie–Weiss temperatures (S + 1)/S times as large as these classical ones.", "The remaining notes are on the crystal's structure and ground state.", "A partly filled 5f shell has several states in r²SCAN, and a calculation can end in one that is up to 0.1 eV per atom above the lowest, with another gap and another ranking of the magnetic orders.", "The ground state's moments on uranium are the spins alone, without the orbital moments that spin–orbit coupling brings. The real moments on uranium, and their order, may be quite different, or they may vanish.", "r²SCAN puts the filled 5f levels of uranium too high and the empty ones too low, so the real gap may be much wider than r²SCAN's, as it was by 1.5 to 2 eV in our tests of three dioxides.", "With spin–orbit coupling a gap in r²SCAN+rVV10 is usually too narrow, so it needn't be nearer the real one than the gap without.", "r²SCAN+rVV10 can choose the wrong magnetic order, or give one to a crystal that really has none."], "caution": "Some of these results are doubtful; see the notes after them.", "values": {"curie_temperature_K": null}, "structure": {"cell": {"a": 7.889, "b": 13.42, "c": 14.135, "beta": 100.63}, "sites": [["Sr", "4e", 0, 0.0789, 0.25], ["U", "4e", 0, 0.416, 0.25], ["I", "8f", 0.1195, 0.2614, 0.1227], ["I", "8f", 0.1084, 0.4232, 0.6258], ["I", "8f", 0.146, 0.0879, 0.6199]], "relaxed_in": "r²SCAN+rVV10", "starting_structure": "a calculated one from the Materials Project"}, "ground_state": {"method": "r²SCAN+rVV10", "program": "dft", "energy_above_hull_meV_per_atom": 0, "magnetic_order": "ferromagnetic", "kind_of_order_is_decided_in_this_method": false}, "notes_on_the_results": {"notes": ["The fit is too poor for any of the figures below to be given as a value. Such a misfit comes from couplings of more than two spins, from orbitals that are filled differently in different orders, or from longer couplings than could be fitted.", "They are fitted to E = −Σ J e·e over pairs of unit vectors, so a positive J favours parallel spins. There are 4 couplings, out to 8.7 Å, which take in those of longer bonds. Of the couplings, 2 are too small to tell from none, and taken as none. The fit misses the energies by 0.06 meV per spin, where those energies span 0.41 meV per spin. The spins are U 2.0 μB, by the orders' net moments. Spin–orbit coupling is left out, and the functional describes the f moments of U badly, so what follows may be far from the truth.", "The chief couplings in meV, each with the first atom's number of such neighbours: U–U −0.06 (4 at 7.78 Å), +0.07 (2 at 8.67 Å).", "All of one atom's couplings add up to: U −0.10 meV.", "Cooled in UppASD, the model ends in another collinear order, 0.25 meV per spin below this order. In that state the U–U pairs at 7.78 Å that are parallel in this order have a mean cosine of −1.00.", "In a classical Monte Carlo (UppASD) the cooled state orders at 1.1 K, against 1.5 K in mean field. That state isn't the collinear order that was calculated. The order's stiffness depends on distant couplings, which stand in for all longer ones, so the Monte Carlo's figure is rough. The Curie–Weiss temperature is −0.40 K for these classical spins.", "The remaining notes are on the crystal's structure and ground state.", "The magnetic order is undecided, since the lowest states are too close to rank with confidence. The spins lie 7.5 Å or more apart and hardly couple, so they would be paramagnetic at all but the lowest temperatures."]}, "run_times": {"this_property": ["r²SCAN+rVV10 single point, 11 runs (spin-polarised): from 25 s (16 atoms, 32 k-points) to 3.1 min (32 atoms, 16 k-points) on 16 vCPUs, summing to 11 min.", "UppASD, classical Heisenberg Monte Carlo temperature scan with the model's ground state (2 spins and 6 couplings per cell, supercells of some thousands of spins): 25 s on 16 vCPUs (AMD EPYC).", "Together these used 3.0 vCPU-hours."]}}